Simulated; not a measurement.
{"formula": "CaGe2VO7", "space_group": "C2", "property": "band gap", "method": {"name": "HSE06, without phonons or spin–orbit coupling", "program": "dft", "known_error": "In our tests on seven magnetic oxides of Ti or V, HSE06's gap was 0.9 to 2.2 eV wider than the measured one."}, "notes": ["The least direct gap is taken within one spin.", "Excitations within a partly filled d shell can absorb light far below this gap.", "Coordinates of k are in the reciprocal axes of the conventional cell.", "The remaining notes are on the crystal's structure and ground state.", "r²SCAN+U can choose the wrong magnetic order, or give one to a crystal that really has none.", "A U can give moments to a compound with one d electron that really has none, as it does the metal SrVO₃, and VO₂, whose ions really pair."], "values": {"band_gap_eV": 3.16, "gap_type": "indirect", "valence_top_at": "zone-boundary point k = (0, 1, 0.5)", "conduction_bottom_at": "zone-boundary point k = (0, 1, 0)", "least_direct_gap_eV": 3.26, "least_direct_gap_at": "zone-boundary point k = (0, 1, 0)", "sizes_of_the_largest_moments_within_atomic_spheres_μB": {"V": 0.8}}, "structure": {"cell": {"a": 6.785, "b": 8.43, "c": 4.732, "beta": 99.27}, "sites": [["Ca", "2a", 0, 0, 0], ["Ge", "4c", 0.2238, 0.274, 0.4265], ["V", "2a", 0, 0.5997, 0], ["O", "2b", 0, 0.1833, 0.5], ["O", "4c", 0.1105, 0.7839, 0.257], ["O", "4c", 0.177, 0.4488, 0.2334], ["O", "4c", 0.2104, 0.6221, 0.7995]], "relaxed_in": "r²SCAN+U (U = 1 eV on V)", "starting_structure": "a calculated one from the Alexandria database"}, "ground_state": {"method": "r²SCAN+U", "program": "dft", "energy_above_hull_meV_per_atom": 63, "band_gap_eV": 1.5, "magnetic_order": "ferromagnetic"}, "notes_on_the_results": {"notes": ["Both edges belong to the majority spin."]}, "run_times": {"this_property": ["HSE06 single point with band energies (11 atoms, 54 k-points, bands at 8 k-points, spin-polarised): 50 s on 16 vCPUs (AMD EPYC)."]}}